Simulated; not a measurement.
{"property": "capture of carriers at a defect's level", "host": "zinc-blende GaP", "formula": "GaP", "space_group": "F-43m", "defect": "Mn on a site of Ga", "symbol": "Mn_Ga", "level": "(0/-1)", "series": ["Capture at the levels of Mn_Ga in zinc-blende GaP", "Capture at the (0/-1) level of Mn_Ga in zinc-blende GaP, alone and with a neighbouring defect", "Capture at the (0/-1) level of defects on a site of Ga in zinc-blende GaP", "Capture at the (0/-1) level of Mn on a cation's site, in several hosts"], "method": "Every value is calculated by DFT, and not measured, in our plane-wave PAW DFT code. Each is under its method's name: the screened hybrid HSE06; DD-r²SCAN, which is r²SCAN with a share of 1/ε∞ = 0.107 of unscreened exact exchange; the middle-range hybrid HISS; or plain r²SCAN, whose gap is too narrow. The cell has 216 sites, on r²SCAN's lattice, with one mean-value k-point and smooth cutoffs centred on 360 eV (HSE06 and HISS) and 480 eV (DD-r²SCAN and r²SCAN). Each charge's start came from a search of many sites, shapes and spins in r²SCAN and HSE06. HSE06 relaxed those starts. To find two states that a downhill path joins, one charge's structure is then given the other charge and relaxed. Each method relaxed both states at those spins, and followed each along the line through the minima, with closed shells kept unpolarised. Lower electronic states were searched for at both minima's structures, and not at the other points. The points take a looser SCF tolerance than the default, which moved a test's energy by under 0.2 meV. Where the carrier leaves its orbital on the defect, the difference of the two curves is extended as a straight line. Levels have Kumagai and Oba's correction (Phys. Rev. B 89, 195205), and count from that method's own band edges. The ions beyond the cell are added, as a second vibration that a point charge displaces, to the relaxation energies, Huang–Rhys factors, light, barriers and cross-sections. Cross-sections follow Alkauskas, Yan and Van de Walle (Phys. Rev. B 90, 075202), on each method's anharmonic curves. All take HSE06's electron–phonon coupling with the bands within 26 meV of the edge, uncorrected for the cell's charge, and a point charge's Sommerfeld factor at HSE06's harmonic mean mass. That analysis is by our own code. There is no spin–orbit coupling, dispersion term, vibrational entropy or narrowing of the gap by vibrations.", "lab_check": {"result": "This kind missed most of the marks that were set before it was compared with measurements. Only its levels passed. The figures are HSE06's, mostly for Si, Ge and GaN, and no gate oxide or silicon nitride was checked.", "levels": "Passed in HSE06 and DD-r²SCAN, and missed in the other two. 55 of 57 were found, and missed by 0.13 eV on average (10% of the gap), and by up to 0.67. DD-r²SCAN's missed by 0.13, HISS's by 0.18 and r²SCAN's by 0.28. Differences within a host missed by 0.14 eV, which is 90% of their mean size, though those over 0.2 eV had the right sign in 93% of pairs. The only three in oxides (Ga₂O₃ and ZnO) were all about 0.4 eV too shallow (34 to 71% of their depth). HSE06's gaps of GaN and AlN are 8% too narrow, and the other hybrids' 5 to 16% too wide. Oxides' gaps may be further off.", "relaxation_energies": "Missed. 20 were too large by 0.17 eV on average (53% of the measured mean), as an offset and not a factor, and the other hybrids' were larger still. In GaN about 0.07 eV of that comes from how the measured ones are defined. Changes within a host were good to 28%, and those over 0.1 eV had the right sign in 96% of pairs. Ten phonon energies were 37% too low, largely as they leave out the ions beyond the cell.", "light": "Missed. All 16 energies were too low, by 0.45 eV on average (17%; DD-r²SCAN's missed by 12% and HISS's by 11%) and by up to 1.3 in ZnO, though changes over 0.2 eV within a host all had the right sign. Ten widths in GaN were within 11% on average, but their order was unreliable.", "cross_sections": "Missed badly. 30 of 44 got a value. The 16 that release under three times their relaxation energy were off by a median factor of 10, and by up to 10⁵. The other 14 were off by a median factor of about 6,000, and by up to 10¹⁰ or more, nearly all too low, as were all 7 at attractive centres.", "barriers": "Missed. The cross-sections' own had a value for only 11, which missed by 0.02 eV on average, or as much as their size. Of the 16 classical barriers on the curves, 8 were under 0.1 eV, and the rest were 0.12 to 2.3 eV. So a high barrier or a small cross-section here doesn't show that the real capture is slow."}, "known_error": "A random sample, of 69 levels of 25 defects, was repeated in HSE06 in a cell about twice as large, at one k-point. In gaps over 2 eV the levels moved by 0.3% of the gap on average, the relaxation energies by 1.5% of their mean and the barriers by 5% of theirs. In narrower gaps those were 1.3%, 7% and 27%, the last mostly in a few cases. Cross-sections typically moved under twofold, but at worst by over 10⁵ (in Ge). By the later, fuller set of those repeats, about one in nine distances between the minima, and one in seven Huang–Rhys factors, moved by 10% or more. Searching 26 crossings in all coordinates changed their barriers by about 20% of their mean, and lowered 5 by over 0.1 eV. In a small cell, VASP's HSE06 repeated 172 sums of the two relaxation energies to 0.3% of their mean in the wider gaps, and to 0.5% in the narrower. In one more it ended in another electronic state, and was 55% higher. A barrier that rests on an extended curve is rough. Searching 47 defects again, with three times the random moves, found a state that was over 0.1 eV lower at 5 of their 154 stable charges (3%), all in oxides.", "definitions": "Q is the mass-weighted distance along the straight line from the higher charge's minimum (x = 0) to the lower's (x = 1). A charge's relaxation energy is its energy at the other's structure above its own minimum. Its phonon energy is from the cell's curvature along Q about that minimum, and its Huang–Rhys factor counts the phonons in its relaxation. A barrier on the curves is the least classical energy at which the two states meet, with the carrier at its band's edge. Tunnelling or a crossing off the line can make a real activation energy far lower, and a repulsive centre's field adds to it. Marcus's is (released − λ)²/4λ, for the mean relaxation energy λ, where the two are within twofold. A capture is inverted if it releases more than the final charge's relaxation energy. Light's energies are vertical ones, between the level and that band's edge. They're given where they lie in the gap and both charges keep the carrier on the defect, and don't show that it glows. A width is at half height, for a Gaussian. It takes one vibration along the line for all those in the cell, and so is narrower than they would give wherever soft and stiff ones both take part. A cross-section is for direct capture by many phonons alone, into one final structure, and is the coefficient over √(3kT/m), with the density-of-states mass. It leaves out capture through excited or hydrogen-like states, other vibrations, Auger capture and light, so a real one can be far larger. The carrier is taken to be in its band, though many oxides trap holes by themselves. A host's atom between the sites, with an empty site beside it, has sometimes just swung aside by about 1 Å, with its bonds whole. A small v is a vacancy.", "notes_with_values_in_HSE06_unless_they_name_another_method": ["Some of these results are doubtful; see the notes after them."], "band_gap_eV": {"HSE06": 2.26, "DD-r²SCAN": 2.35, "HISS": 2.54, "r²SCAN": 1.85}, "level_above_valence_band_eV": {"HSE06": 0.26, "DD-r²SCAN": 0.36, "HISS": 0.27, "r²SCAN": 0.28}, "distance_between_the_minima_u½Å": {"HSE06": 1.3, "DD-r²SCAN": 1.24, "HISS": 1.31, "r²SCAN": 1.28}, "longest_move_of_an_atom_Å": {"HSE06": 0.05, "DD-r²SCAN": 0.05, "HISS": 0.06, "r²SCAN": 0.05}, "part_of_each_relaxation_energy_from_ions_beyond_the_cell_eV": 0.02, "states": [{"charge": 0, "net_spin_μB": 4, "structure_in_HSE06": "One Mn lies on a 4-fold site of Ga, with 4 P at 2.40 to 2.42 Å.", "relaxation_is_a_rough_one_from_an_extended_curve_in": "HISS", "relaxation_energy_eV": {"HSE06": 0.08, "DD-r²SCAN": 0.08, "HISS": 0.1, "r²SCAN": 0.08}, "phonon_energy_meV": {"HSE06": 17, "DD-r²SCAN": 18, "HISS": 19, "r²SCAN": 17}, "Huang_Rhys_factor": {"HSE06": 3.9, "DD-r²SCAN": 3.7, "HISS": 4.3, "r²SCAN": 3.8}}, {"charge": -1, "net_spin_μB": 5, "structure_in_HSE06": "One Mn lies on a 4-fold site of Ga, with 4 P at 2.42 Å.", "relaxation_energy_eV": {"HSE06": 0.1, "DD-r²SCAN": 0.1, "HISS": 0.12, "r²SCAN": 0.1}, "phonon_energy_meV": {"HSE06": 20, "DD-r²SCAN": 20, "HISS": 22, "r²SCAN": 19}, "Huang_Rhys_factor": {"HSE06": 4.4, "DD-r²SCAN": 4.1, "HISS": 4.9, "r²SCAN": 4.2}}], "electron_capture": {"reaction": "Mn_Ga(0) + e⁻ → Mn_Ga(-1)", "centre": "neutral", "energy_released_eV": {"HSE06": 1.99, "DD-r²SCAN": 2.0, "HISS": 2.28, "r²SCAN": 1.56}, "barrier_on_the_curves_eV": {"HSE06": "over 2.5", "DD-r²SCAN": "over 2.5", "HISS": "over 2.5", "r²SCAN": "over 2.5"}, "Marcus's_barrier_eV": {"HSE06": "over 2.5", "DD-r²SCAN": "over 2.5", "HISS": "over 2.5", "r²SCAN": "over 2.5"}, "emitted_light_eV": {"HSE06": 1.89, "DD-r²SCAN": 1.9, "HISS": 2.16, "r²SCAN": 1.47}, "its_width_at_0_K_eV": {"HSE06": 0.13, "DD-r²SCAN": 0.12, "HISS": 0.14, "r²SCAN": 0.12}, "absorbed_light_that_frees_the_carrier_eV": {"HSE06": 2.08, "DD-r²SCAN": 2.08, "r²SCAN": 1.64}, "doubts_on_the_cross_section": "In HSE06 the capture releases over three times its relaxation energy, where one vibration gives far too little, and other routes usually take over.", "direct_multiphonon_cross_section_at_300_K_cm²": {"HSE06": "under 1e-24", "DD-r²SCAN": "under 1e-24", "HISS": "under 1e-24", "r²SCAN": "under 1e-24"}, "in_HSE06": {"coupling_eV_per_u½Å": 0.0032, "coupling_taken_at": "Mn_Ga(-1)", "Sommerfeld_factor_at_300_K": 1.0}}, "hole_capture": {"reaction": "Mn_Ga(-1) + h⁺ → Mn_Ga(0)", "centre": "attractive", "energy_released_eV": {"HSE06": 0.26, "DD-r²SCAN": 0.36, "HISS": 0.27, "r²SCAN": 0.28}, "barrier_rests_on_an_extended_curve_in": "HSE06, DD-r²SCAN, HISS and r²SCAN", "barrier_on_the_curves_eV": {"HISS": 0.08}, "Marcus's_barrier_eV": {"HSE06": 0.08, "DD-r²SCAN": 0.2, "HISS": 0.06, "r²SCAN": 0.11}, "emitted_light_eV": {"HSE06": 0.18, "DD-r²SCAN": 0.28, "r²SCAN": 0.21}, "its_width_at_0_K_eV": {"HSE06": 0.11, "DD-r²SCAN": 0.11, "r²SCAN": 0.1}, "absorbed_light_that_frees_the_carrier_eV": {"HSE06": 0.37, "DD-r²SCAN": 0.46, "HISS": 0.38, "r²SCAN": 0.38}, "doubts_on_the_cross_section": "In HSE06 the capture releases over three times its relaxation energy, where one vibration gives far too little, and other routes usually take over.", "direct_multiphonon_cross_section_at_300_K_cm²": {"HSE06": 2.7e-14, "DD-r²SCAN": 1.1e-15, "HISS": 5.6e-14, "r²SCAN": 1.3e-14}, "its_range_among_the_hybrids_in_decades": 1.7, "in_HSE06": {"coupling_eV_per_u½Å": 0.038, "coupling_taken_at": "Mn_Ga(0)", "Sommerfeld_factor_at_300_K": 6.8, "coefficient_at_300_K_cm³_per_s": 3.9e-07, "cross_section_cm²": {"150 K": 2e-14, "450 K": 3.7e-14}, "its_activation_energy_near_300_K_eV": 0.02}}, "agreement_between_methods": {"the_level_lies": {"in the gap's lower half": "HSE06, DD-r²SCAN, HISS and r²SCAN"}, "the_lower_barrier_on_the_curves_is": {"the hole's": "HSE06, DD-r²SCAN, HISS and r²SCAN"}, "the_electron's_capture_is": {"inverted": "HSE06, DD-r²SCAN, HISS and r²SCAN"}, "the_hole's_capture_is": {"inverted": "HSE06, DD-r²SCAN, HISS and r²SCAN"}, "range_of_λ_among_the_hybrids_as_percent_of_its_mean": 20}, "atoms_in_HSE06": {"orbital_that_takes_the_carrier": "By Löwdin's projections at x = 0.5 and one k-point, which can make like atoms differ, it has 21% on P4 (mostly p), 9% on Mn1 (mostly d), 7% on P2 (mostly p) and 6% on P1 (mostly p), and 20% on the half of the atoms that is furthest from the defect.", "bonds_and_near_distances_that_change_most_Å_from_0_to_-1": ["Ga1–P2 2.368 → 2.329", "Ga2–P1 2.367 → 2.329", "Ga3–P4 2.364 → 2.329", "Ga4–P4 2.363 → 2.329", "P1–Mn1 2.399 → 2.419", "P3–Mn1 2.400 → 2.420"], "columns": "atom | place at x = 0, in Å from the defect's middle | move to x = 1, in Å | moments at x = 0 and 1, in μB | Bader charges likewise", "nearest_atoms": ["Mn1 | 0.00 0.00 0.00 | -0.01 -0.01 0.01 | 4.24 4.42 | 1.04 1.03", "P1 | 1.35 -1.44 -1.37 | 0.04 0.03 -0.02 | 0.01 0.06 | -1.02 -1.05", "P2 | 1.35 1.37 1.44 | 0.04 0.02 -0.03 | 0.00 0.06 | -1.02 -1.05", "P3 | -1.41 1.38 -1.38 | 0.00 0.01 -0.01 | 0.05 0.06 | -1.05 -1.05", "P4 | -1.37 -1.41 1.41 | -0.04 0.00 0.00 | -0.11 0.06 | -0.94 -1.05", "Ga1 | 2.69 2.71 0.02 | 0.02 0.01 0.01 | 0.00 0.01 | 0.96 0.97", "Ga2 | 2.69 -0.02 -2.71 | 0.02 -0.01 -0.01 | 0.00 0.01 | 0.96 0.97", "Ga3 | -2.72 -2.73 -0.01 | -0.02 -0.01 0.04 | 0.00 0.01 | 0.96 0.97", "Ga4 | -2.72 0.01 2.73 | -0.02 -0.04 0.01 | 0.00 0.01 | 0.96 0.97"]}, "curves_in_HSE06": {"columns": "x | Q in u½Å | the cell's energy in eV above its own minimum, of Mn_Ga(0) | of Mn_Ga(-1). Brackets mark a point that the curve leaves out, as one charge's electrons are changing their state there or before it, and a dash one that wasn't obtained.", "points": ["-6.45 | -8.41 | 2.590 | 3.821", "-4.71 | -6.14 | 1.394 | 2.316", "-3.09 | -4.02 | 0.601 | 1.222", "-1.52 | -1.98 | 0.145 | 0.477", "0.00 | 0.00 | 0.000 | 0.077", "0.25 | 0.33 | 0.004 | 0.044", "0.50 | 0.65 | 0.015 | 0.019", "0.75 | 0.98 | 0.033 | 0.005", "1.00 | 1.30 | 0.059 | 0.000", "2.34 | 3.05 | (0.249) | 0.144", "3.72 | 4.85 | – | 0.608", "5.10 | 6.65 | – | 1.408", "6.53 | 8.51 | – | 2.608"]}, "host_crystal": {"primitive_cell_Å": ["2.7260 -2.7260 0.0000", "-2.7260 0.0000 -2.7260", "2.7260 2.7260 0.0000"], "supercell_matrix": [[-3, -6, -3], [-3, 0, 3], [-3, 0, -3]], "nearest_image_Å": 16.4, "means_over_directions_in_r²SCAN": {"optical_permittivity": 9.38, "static_permittivity": 11.4, "mean_longitudinal_optical_phonon_meV": 49}, "masses_of_one_band_and_valley_in_HSE06": {"electron": {"density_of_states": 0.38, "harmonic_mean": 0.3}, "hole": {"density_of_states": 0.66, "harmonic_mean": 0.23}}}, "notes_on_the_results": {"notes_with_values_in_HSE06_unless_they_name_another_method": ["In this host bonds that should be equal can come out slightly unequal. "]}, "run_times": ["HSE06 relaxation and search for lower electronic states in our DFT code, 3 runs (216 atoms): 58 to 65 s each on one H100.", "HSE06 in our DFT code: both charges' relaxations, the points of both curves, and the searches for lower electronic states (216 atoms): 459 s on one H100.", "HSE06 relaxation of the perfect supercell, and band edges in the primitive cell, in our DFT code (216 atoms): 11 s on one H200.", "HSE06 electron–phonon couplings with the band edges in our DFT code (216 atoms): 462 s on one H100.", "DD-r²SCAN in our DFT code: both charges' relaxations, the points of both curves, and the searches for lower electronic states (216 atoms): 646 s on one H100.", "DD-r²SCAN relaxation of the perfect supercell, and band edges in the primitive cell, in our DFT code (216 atoms): 17 s on one H200.", "HISS in our DFT code: both charges' relaxations, the points of both curves, and the searches for lower electronic states (216 atoms): 645 s on one H100.", "HISS relaxation of the perfect supercell, and band edges in the primitive cell, in our DFT code (216 atoms): 25 s on one H200.", "r²SCAN in our DFT code: both charges' relaxations, the points of both curves, and the searches for lower electronic states (216 atoms): 2,340 s on 32 vCPUs (AMD EPYC).", "r²SCAN relaxation of the perfect supercell, and band edges in the primitive cell, in our DFT code (216 atoms): 124 s on 32 vCPUs (Intel Xeon)."]}